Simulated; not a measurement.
{"formula": "C14H10O4N2", "space_group": "P-1", "property": "band gap", "method": {"name": "HSE06, without phonons or spin–orbit coupling, but for the values that name the coupling", "program": "dft", "known_error": ""}, "notes": ["Coordinates of k are in the reciprocal axes of the conventional cell."], "structure": {"cell": {"a": 3.623, "b": 6.133, "c": 12.697, "alpha": 79, "beta": 88.36, "gamma": 86.21}, "sites": [["C", "2i", 0.0492, 0.4522, 0.2315], ["C", "2i", 0.0986, 0.5626, 0.1258], ["C", "2i", 0.1326, 0.5537, 0.3155], ["C", "2i", 0.238, 0.7751, 0.104], ["C", "2i", 0.2725, 0.7645, 0.2941], ["C", "2i", 0.3259, 0.8746, 0.1879], ["C", "2i", 0.3712, 0.8714, 0.3831], ["H", "2i", 0.061, 0.711, 0.7538], ["H", "2i", 0.0932, 0.4701, 0.3977], ["H", "2i", 0.2771, 0.8565, 0.0213], ["H", "2i", 0.3567, 0.8467, 0.5365], ["H", "2i", 0.4373, 0.0377, 0.1728], ["O", "2i", 0.2724, 0.7672, 0.479], ["O", "2i", 0.4643, 0.9548, 0.632], ["N", "2i", -0.0011, 0.5555, 0.9529]], "relaxed_in": "r²SCAN+rVV10", "starting_structure": "a measured one from the Crystallography Open Database"}, "values": {"band_gap_eV": 2.78, "gap_type": "indirect", "valence_top_at": "zone-boundary point k = (0, 0, 0.5)", "conduction_bottom_at": "zone-boundary point k = (0.5, 0.5, 0.5)", "least_direct_gap_eV": 3.04, "least_direct_gap_at": "zone-boundary point k = (0.5, 0.5, 0.5)", "band_gap_with_spin_orbit_eV": 2.78}, "ground_state": {"method": "r²SCAN+rVV10", "program": "dft", "energy_above_hull_meV_per_atom": 247, "band_gap_eV": 1.76, "magnetic_order": "none"}, "notes_on_the_results": {"notes": ["Spin–orbit coupling doesn't change the gap in r²SCAN on this structure, and so is taken not to change HSE06's.", "The remaining notes are on the crystal's structure and ground state.", "Its volume ends 7% smaller than in the measured structure from which it began. The calculation leaves out thermal and zero-point expansion."]}, "run_times": {"this_property": ["HSE06 single point with band energies (30 atoms, 42 k-points, bands at 7 k-points): 33 s on 16 vCPUs (Intel Xeon).", "r²SCAN single point, 2 runs (30 atoms): 3 s (40 k-points) and 14 s (160 k-points) on 16 vCPUs.", "r²SCAN single point with band energies, 2 runs (30 atoms, 40 k-points): 12 s (bands at 59 k-points) and 14 s (bands at 144 k-points) on 16 vCPUs (Intel Xeon).", "r²SCAN+SOC single point with band energies (30 atoms, 40 k-points, with a search for the band edges over many further k-points): 14 s on 16 vCPUs (AMD EPYC).", "Together these used 24 vCPU-minutes.", "Of these, the runs added for a study of the band edges with spin–orbit coupling (methods run: r²SCAN, r²SCAN+SOC) used 15 vCPU-minutes.", "A calculation may also rest on runs that weren't added for it."]}}